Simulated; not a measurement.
{"formula": "BaInAsO", "space_group": "Pmc2_1", "property": "electric field gradients and quadrupole couplings", "method": {"name": "r²SCAN+rVV10", "program": "dft", "known_error": "In our tests on 74 crystals, 83 quadrupole couplings of various elements lay typically 10% from the measured ones, and within 25% four times in five, though small ones can be far off."}, "notes": ["The gradients are for atoms at rest. Vzz is the tensor's principal value of largest size. A coupling is the size of eQVzz/h, for the isotope's tabulated quadrupole moment Q (Stone, IAEA, INDC(NDS)-0833, 2021).", "Spin–orbit coupling is left out, which can move the gradients at and beside In. In our tests it moved some heavy elements' by next to nothing, and Bi's in Bi₂Se₃ by over half.", "The remaining notes are on the crystal's structure and ground state.", "The gap of an oxide of Zn, Cd, In or tetravalent Sn in r²SCAN+rVV10 is often half the real one."], "caution": "Some of these results are doubtful; see the notes after them.", "values": {"sites": {"Ba": {"Vzz_1e21_V_per_m2": 7.9, "asymmetry": 0.77, "isotope": "137Ba", "quadrupole_coupling_size_MHz": 45.1, "highest_NQR_line_MHz": 24.7}, "In": {"Vzz_1e21_V_per_m2": -11.4, "asymmetry": 0.82, "isotope": "115In", "quadrupole_coupling_size_MHz": 212, "highest_NQR_line_MHz": 33.4}, "As": {"Vzz_1e21_V_per_m2": -20.6, "asymmetry": 0.67, "Vzz_axis": "at 88° to its shortest bond (to In)", "isotope": "75As", "quadrupole_coupling_size_MHz": 155, "highest_NQR_line_MHz": 83.0}, "O": {"Vzz_1e21_V_per_m2": 7.7, "asymmetry": 0.72, "isotope": "17O", "quadrupole_coupling_size_MHz": 4.77, "highest_NQR_line_MHz": 1.32}}}, "structure": {"cell": {"a": 4.425, "b": 7.638, "c": 6.574}, "sites": [["Ba", "2a", 0, 0.237, 0], ["In", "2b", 0.5, 0.3653, 0.4239], ["As", "2a", 0, 0.1992, 0.5032], ["O", "2b", 0.5, 0.3933, 0.0884]], "relaxed_in": "r²SCAN+rVV10", "starting_structure": "a calculated one from the Open Quantum Materials Database"}, "ground_state": {"method": "r²SCAN+rVV10", "program": "dft", "energy_above_hull_meV_per_atom": 83, "magnetic_order": "none"}, "notes_on_the_results": {"notes": ["By Löwdin's projections, As's p orbital along the axis of Vzz holds 1.51 electrons, and the two across it 1.22 each on average. These counts move charge from anions to cations, so they compare only between sites with like neighbours, and to about 0.03 electron. In our tests such counts followed large changes of a gradient, but not always those of about 10%.", "Where the asymmetry is near 1, Vzz's sign and axis say little."]}, "run_times": {"this_property": ["r²SCAN+rVV10 single point with electric field gradients (8 atoms, 168 k-points): 20 s on 4 vCPUs (AMD EPYC).", "r²SCAN+rVV10 single point (8 atoms, 168 k-points): 27 s on 4 vCPUs (AMD EPYC).", "Together these used 3.1 vCPU-minutes."]}}